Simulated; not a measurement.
{"formula": "LaNi4Au", "space_group": "F-43m", "property": "orbital make-up of the electronic states", "method": {"name": "r²SCAN, with Löwdin's projections of the states", "program": "our DFT code", "known_error": "In our tests on 61 crystals, our DFT code and VASP agreed within 0.05 eV on a centre and 1 point on a share nine times in ten, but another choice of orbitals often changes a share by 10 to 60% of itself, and typically moves a centre by 0.1 eV, or by 0.3 for an early metal's d and 0.7 for a metal's p."}, "notes": ["Our DFT code projects the states on free atoms' orbitals, made orthogonal by Löwdin's method, and our own script averages over energy, so counts and shares are approximate.", "A shell's centre is the mean energy of the middle 80% of its filled states, over all its element's atoms, and its marks are the means around their 10% and 90% points. Its count includes its share of the bonds, so a formally empty shell has one too.", "Energies are from the Fermi level, and states are counted down to −12 eV, or −17 for La 5d. A shell may have gaps between its marks, so its centre is a mean and needn't be a level. Weight in a distant band can pull a mark far out, and the centre too.", "Densities of states are of both spins, and are converged to about 5%, except beside narrow peaks and in dips. Those at the Fermi level are averaged over about 0.1 eV, so beside a steep edge they take in its tail.", "The rest of the states lies in shells that aren't named, such as most elements' outer s, or in no orbital, as between the atoms. Most metals' empty p shells aren't projected on, so their neighbours' counts and shares take in part of that weight.", "The d shell of La is wide enough to take in part of the neighbours' states, so its weight in the filled states and at the Fermi level can be too high.", "The f shell of La is empty in the free atom, so its count is mixed in from other states, and its weight in the filled states and at the Fermi level depends much on the projection.", "These states are calculated without spin–orbit coupling, which would split Au 5d."], "caution": "The crystal's structure or ground state is in some doubt; see the notes after the results.", "structure": {"cell": {"a": 7.088}, "sites": [["La", "4a", 0, 0, 0], ["Ni", "16e", 0.6236, 0.6236, 0.6236], ["Au", "4c", 0.25, 0.25, 0.25]], "relaxed_in": "r²SCAN", "starting_structure": "a calculated one from the Alexandria database"}, "values": {"filled_shells": {"La 5d": {"electrons_per_atom": 2.8, "centre_eV": -2.73, "lower_mark_eV": -5.2, "upper_mark_eV": -0.5}, "La 4f": {"electrons_per_atom": 0.3, "centre_eV": -1.82, "lower_mark_eV": -4.5, "upper_mark_eV": -0.3}, "Ni 3d": {"electrons_per_atom": 8.8, "centre_eV": -1.44, "lower_mark_eV": -3.0, "upper_mark_eV": -0.4}, "Au 5d": {"electrons_per_atom": 9.6, "centre_eV": -4.43, "lower_mark_eV": -5.2, "upper_mark_eV": -2.2}}, "states_at_the_fermi_level_per_eV_per_atom": 0.78, "mean_states_per_eV_per_atom_in_ranges_from_the_fermi_level": {"−1.5 to 0 eV": 2.47, "−0.3 to 0 eV": 1.41, "0 to 0.3 eV": 0.51, "0 to 1.5 eV": 0.45}, "shares_at_the_fermi_level_percent": {"Ni 3d": 77, "La 5d": 8, "Au 5d": 1, "La 4f": 1, "the rest": 12}, "states_at_the_fermi_level_per_eV_per_atom_of_its_element": {"La 5d": 0.37, "La 4f": 0.061, "Ni 3d": 0.9, "Au 5d": 0.061}}, "ground_state": {"method": "r²SCAN", "program": "our DFT code", "energy_above_hull_meV_per_atom": 114, "magnetic_order": "ferromagnetic"}, "notes_on_the_results": {"notes": ["Within 1.5 eV of the Fermi level the density of states, per eV and atom and averaged over about 0.1 eV, is highest (3.89) at −0.80 eV. It stays above half of that from −1.98 to −0.33 eV, which reaches beyond those 1.5 eV. Within 1.5 eV of the Fermi level it is lowest (0.35) at +0.90 eV.", "The remaining notes are on the crystal's structure and ground state.", "Another structure of this formula, one built by analogy with a form of LaNi₄Cu, in space group P-6m2, lies 37 meV per atom below the crystal.", "DFT often gives a metal weak moments that the real one lacks, so this one's may not be real."]}, "run_times": {"this_property": ["Our DFT code, r²SCAN single point with density of states (6 atoms, 9×9×9 k-mesh, 16×16×16 k-mesh for the density of states, spin-polarised): 88 s on 4 vCPUs (Intel Xeon)."]}}